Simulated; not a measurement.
{"formula": "K4Ti4OI12", "space_group": "Cm", "property": "band gap and magnetic moments under pressure", "method": {"name": "r²SCAN+U+rVV10 (U = 1.4 eV on Ti), from cells of slightly less and more volume with the shape and atoms relaxed, at 0 K", "program": "dft", "known_error": "In our tests of r²SCAN on nine mostly stiff crystals without moments, the gap's dE/d ln V was on average 1.0 eV from the measured one and its dE/dP 7 meV per GPa, though a soft crystal's error per GPa can be many times that, and those tests say nothing of a magnet's slopes."}, "notes": ["The slopes leave out spin–orbit coupling, which can change them.", "The remaining notes are on the crystal's structure and ground state.", "In our tests on five chlorides and bromides, the gap in r²SCAN with a U was up to 1.5 eV too narrow.", "r²SCAN+U+rVV10 can choose the wrong magnetic order, or give one to a crystal that really has none.", "A U can give moments to a compound with one d electron that really has none, as it does the metal SrVO₃, and VO₂, whose ions really pair.", "With a U, an order of the d orbitals can distort a crystal far more than it really does."], "caution": "Some of these results are doubtful; see the notes after them.", "values": {"gap_slope_with_pressure_meV_per_GPa": -3.6, "gap_slope_with_log_volume_eV": 0.06, "least_direct_gap_slope_with_log_volume_eV": -0.05, "log_moment_slope_with_log_volume": 0.1, "hydrostatic_bulk_modulus_GPa": 16.7}, "structure": {"cell": {"a": 19.452, "b": 7.971, "c": 13.704, "beta": 134.72}, "sites": [["K", "2a", 0, 0, 0], ["K", "2a", 0.1644, 0, 0.5299], ["K", "2a", 0.3987, 0, 0.1646], ["K", "2a", 0.7651, 0, 0.3589], ["Ti", "2a", 0.4311, 0, 0.5854], ["Ti", "2a", 0.5523, 0, 0.878], ["Ti", "2a", 0.6174, 0, 0.6514], ["Ti", "2a", 0.7307, 0, 0.9394], ["O", "2a", 0.5868, 0, 0.7681], ["I", "2a", 0.225, 0, 0.3445], ["I", "2a", 0.5209, 0, 0.0554], ["I", "2a", 0.6438, 0, 0.4691], ["I", "2a", 0.9362, 0, 0.1825], ["I", "4b", 0.2002, 0.2518, 0.0568], ["I", "4b", 0.2632, 0.2523, 0.825], ["I", "4b", 0.4068, 0.25, 0.7062], ["I", "4b", 0.4661, 0.2465, 0.4727]], "relaxed_in": "r²SCAN+U+rVV10 (U = 1.4 eV on Ti)", "starting_structure": "a calculated one from the Materials Project"}, "ground_state": {"method": "r²SCAN+U+rVV10", "program": "dft", "energy_above_hull_meV_per_atom": 32, "band_gap_eV": 1.22, "band_gap_with_spin_orbit_eV": 1.2, "magnetic_order": "antiferromagnetic"}, "notes_on_the_results": {"notes": ["With 2% less and more volume (steps of 0.02 in ln V), and the shape and atoms relaxed, in the same magnetic order, the pressure changes by +0.36 and −0.31 GPa, which is a bulk modulus of 16.7 GPa. Each 1% of volume changes a by 0.29%, b by 0.41% and c by 0.29%, and the angles too.", "The r²SCAN+U+rVV10 gap changes by −1 meV when squeezed and by +1 meV when stretched, so dE/d ln V is 0.06 eV and dE/dP is −3.6 meV per GPa.", "The least direct gap changes by +1 meV when squeezed and by −1 meV when stretched, so its dE/d ln V is −0.05 eV and its dE/dP is 3.1 meV per GPa.", "The integral of the spin density's size, which is 0.30 μB per atom, changes by −0.20% when squeezed and by +0.19% when stretched, so d ln m/d ln V is 0.10.", "A slope of under 1 eV in the volume is within the method's error, so even its sign is unsure.", "The remaining notes are on the crystal's structure and ground state.", "The crystal's relaxation began in space group I4/m with 21 atoms in the primitive cell, and didn't keep that symmetry.", "Against the structure on which the magnetic orders were first compared, the lowest one's relaxation shifts atoms by up to 0.11 Å."]}, "run_times": {"this_property": ["r²SCAN+U+rVV10 relaxation in a fixed cell, 3 runs (42 atoms, 36 k-points, spin-polarised, 1 step): 5.9 to 6.4 min each on 16 vCPUs (AMD EPYC), summing to 18 min.", "r²SCAN+U+rVV10 relaxation in a fixed cell, 8 runs (42 atoms, 36 k-points, spin-polarised): from 7.0 min (6 steps) to 15 min (8 steps) on 32 vCPUs (AMD EPYC), summing to 92 min.", "r²SCAN+U+rVV10 single point with band energies, 3 runs (42 atoms, 36 k-points, bands at 42 k-points, spin-polarised): 5.5 to 7.1 min each on 16 vCPUs (AMD EPYC), summing to 20 min.", "Together these used 59 vCPU-hours."]}}